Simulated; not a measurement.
{"formula": "YWN3", "space_group": "C2/c", "property": "point defect", "of": {"defect": "N vacancy", "site": ["N", "8f", 0.133, 0.2417, 0.154]}, "method": {"name": "r²SCAN supercell at one k-point, searched from several starting structures in PBEsol, corrected for its size, and set against HSE06's band edges", "program": "VASP 6.6.1, with our DFT code for the band edges and the permittivity, and pydefect 0.10.1 for the correction", "known_error": "Seven anion vacancies' levels were 0.6 eV from measured ones on average; formation energies were 0.5 eV off for Schottky and Frenkel pairs, nearly all in halides, and a like calculation of neutral oxygen vacancies was 0.8 eV off."}, "notes": ["The remaining notes are on the crystal's structure and ground state.", "The gap in r²SCAN is typically 20 to 30% too narrow, by our tests."], "caution": "Some of these results are doubtful; see the notes after them.", "structure": {"cell": {"a": 10.997, "b": 9.484, "c": 6.237, "beta": 111.24}, "sites": [["Y", "4e", 0, 0.0893, 0.25], ["Y", "4e", 0, 0.7059, 0.25], ["W", "8f", 0.2091, 0.4093, 0.2321], ["N", "8f", 0.1112, 0.1097, 0.6535], ["N", "8f", 0.133, 0.2417, 0.154], ["N", "8f", 0.143, 0.5011, 0.4436]], "relaxed_in": "r²SCAN", "starting_structure": "a calculated one from the Materials Project"}, "values": {"host_band_gap_eV": 3.38, "stable_charges": [2, 1, 0], "further_charges_may_be_stable": true, "transition_levels": [{"charges": "+2/+1", "above_valence_band_eV": 1.0, "below_conduction_band_eV": 2.37}, {"charges": "+1/0", "above_valence_band_eV": 2.57, "below_conduction_band_eV": 0.81}], "formation_energy_with_fermi_level_at_valence_band_top_eV": {"+3": -1.14, "+2": -1.36, "+1": -0.36, "0": 2.2}, "formation_energy_with_fermi_level_in_mid_gap_eV": 1.32, "growth_for_these_energies": {"favours_the_defect": "most", "chemical_potentials_from_elements_at_0_K_eV": {"N": -1.06}, "in_equilibrium_with": ["elemental W", "solid YN from the Materials Project"]}, "opposite_growth": {"chemical_potentials_from_elements_at_0_K_eV": {"N": -1.03}, "in_equilibrium_with": ["N₂ gas at 1000 K and 1 bar"], "adds_to_formation_energy_eV": 0.03}, "unpaired_electrons": {"+2": 1, "+1": 0, "0": 1}, "capture_of_a_carrier": {"charge_before": 2, "captures": "electron", "zero_phonon_line_eV": 2.37, "relaxation_energy_eV": 0.43, "mean_phonon_energy_meV": 58, "huang_rhys_factor": 7.3, "classical_barrier_to_nonradiative_capture_eV": 2.23, "emission_peak_if_radiative_eV": 1.95, "emission_width_at_300_K_eV": 0.41}}, "ground_state": {"method": "r²SCAN", "program": "our DFT code", "energy_above_hull_meV_per_atom": 14, "magnetic_order": "none"}, "notes_on_the_results": {"notes": ["Charges from +3 to −1 were calculated, in a supercell of 60 atoms whose images lie 9.5 Å apart. There, at one mean-value k-point, away from Γ, VASP relaxed ten defect structures with PBEsol, and then, with r²SCAN, the best at each charge that the defect held. A relaxation stops, often at its first step in the second functional, once it is predicted to gain under 4 meV more in the first or 8 meV in the second, and that gain is counted. One that runs out of steps may have up to 50 meV left. The size correction (after Kumagai and Oba) uses a static permittivity of 13.3 to 17.0 by axis. Of three sites it is on the one that is lowest at a charge of +3, by 0.25 and 1.09 eV in PBEsol. Its other charges were started only there, and on another site its levels may differ.", "Aligned by the mean electrostatic potential, HSE06's valence-band top lies 0.44 eV below r²SCAN's, and its conduction-band bottom 0.25 eV above r²SCAN's, whose gap is 2.69 eV with the supercell's settings. These values leave out spin–orbit coupling, which narrows the ground state's gap by 0.02 eV. Unless it is said below, a deep level stays put while those edges move, so its depth changes by that edge's shift.", "At a charge of +2, with one unpaired electron and 75% of the atoms' spin on one W, its nearest W (at first 1.78 Å away) moves about 0.05 Å inwards. At a charge of +1, its nearest W (at first 1.78 Å away) moves about 0.05 Å outwards. At a charge of 0, with one unpaired electron and 51% of the atoms' spin on one W, its nearest W (at first 1.78 Å away) moves by under 0.05 Å on average.", "At a charge of +2 the defect can capture an electron from the conduction-band bottom, which frees 2.37 eV. The atoms then move, by 2.5 amu^½ Å in mass-weighted distance, and give 0.43 eV to phonons, so the emission peaks at 1.95 eV. Of that relaxation, 0.18 eV is the correction for the cell's size, mostly for the ions' polarisation beyond it. The motion and its forces are only those within the cell. By the forces that set off that motion, the phonons' mean energy is 58 meV, and so the Huang–Rhys factor is 7.3. That makes the band 0.37 eV wide at half its height in the cold, and 0.41 eV at 300 K. The two states' parabolas cross 2.2 eV up, which is the classical barrier to capture without light. Any error in HSE06's gap passes into these energies. Stiff modes rule the phonons' mean energy, so the Huang–Rhys factor is a lower bound. In our tests in GaN, this method's emission peaks were 0.15 to 0.9 eV too low.", "A separate search, for the crystal's doping limits, found this defect lower, with a formation energy at the valence-band top of 5.34 eV at a charge of −1, 8.49 eV at −2 and 11.94 eV at −3, though perhaps on another site. So a stable charge or a level may be missing or wrong here.", "N₂ is taken as no richer than at 1000 K and 1 bar, and all else is at 0 K. With the Fermi level less than 0.68 eV above the valence-band top its energy is below zero, so it would form until it had pushed the Fermi level back.", "HSE06 often makes so wide a gap too narrow, by a few tenths of an eV or, in the widest, by over 2 eV, so levels may lie further from one edge or both than is given, and one just inside the true gap may be missed. The edges' error also passes into the formation energies of charged states, and of those with a shallow or localised carrier.", "The remaining notes are on the crystal's structure and ground state.", "The crystal lies 14 meV per atom above another structure of this formula, one from our own calculations in space group Pnma."]}, "run_times": {"this_property": ["Our DFT code, r²SCAN single point (20 atoms, 36 k-points): 11 s on 4 vCPUs (Intel Xeon 6975P-C).", "Our DFT code, HSE06 single point with band energies (20 atoms, 36 k-points, bands at 7 k-points): 3.3 min on 16 vCPUs (AMD EPYC).", "Our DFT code, r²SCAN single point with band energies (20 atoms, 75 k-points, bands at 4 k-points): 19 s on 4 vCPUs (Intel Xeon Platinum 8488C).", "Our DFT code, r²SCAN DFPT Γ-point phonons, permittivity and Born charges with their ground state (20 atoms, 48 k-points, further k-points of its own for the field's response): 5 s on one H100 GPU.", "pydefect, finite-size charge corrections, 13 runs: 2 to 3 s each on 4 vCPUs, summing to 29 s.", "Its runs, timed or not, include those on the perfect crystal, and any on an element, but not those behind its hull of competing phases."]}}